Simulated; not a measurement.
{"formula": "Ca3P2S8", "space_group": "P-3m1", "property": "spin–orbit splittings at the band edges", "method": {"name": "r²SCAN with spin–orbit coupling", "program": "dft", "known_error": "In our tests on 11 semiconductors with no atom heavier than tellurium, r²SCAN's split-off energies were typically 5% under the measured ones (in Carrier and Wei, arXiv:cond-mat/0403409), while its gaps are usually too narrow, and its spin splittings have had only one test against measurement (Sakano et al., arXiv:1205.3005)."}, "notes": ["The bands, and so the gap, were made self-consistent with spin–orbit coupling, with no atom moved.", "The crystal has an inversion, which with time reversal keeps every level twofold, so no band's spins are split.", "The remaining notes are on the crystal's structure and ground state.", "The gap in r²SCAN is typically 20 to 30% too narrow, by our tests."], "values": {"r²SCAN_gap_without_the_coupling_eV": 1.75, "r²SCAN_gap_with_the_coupling_eV": 1.75, "valence_top_at": "Γ", "conduction_bottom_at": "A", "valence_spin_splitting_meV": 0, "valence_spin_splitting_coefficient_α_eV_Å": 0, "conduction_spin_splitting_meV": 0, "conduction_spin_splitting_coefficient_α_eV_Å": 0}, "structure": {"cell": {"a": 6.496, "c": 7.945}, "sites": [["Ca", "1a", 0, 0, 0], ["Ca", "2d", "1/3", "2/3", 0.3892], ["P", "2d", "1/3", "2/3", 0.7971], ["S", "2d", "1/3", "2/3", 0.0472], ["S", "6i", 0.1672, 0.8328, 0.6949]], "relaxed_in": "r²SCAN", "starting_structure": "a guess, made by putting other elements into another crystal's structure, and relaxing or resizing it with learned potentials"}, "ground_state": {"method": "r²SCAN", "program": "dft", "energy_above_hull_meV_per_atom": 125, "magnetic_order": "none"}, "notes_on_the_results": {"notes": ["Without the coupling, neither edge is a threefold level that lies clear of the other bands, so no split-off energy is given."]}, "run_times": {"this_property": ["r²SCAN+SOC single point with band energies (13 atoms, 36 k-points, with a search for the band edges over many further k-points): 9 s on 16 vCPUs (AMD EPYC)."]}}